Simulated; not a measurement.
{"formula": "Sc8As4S3", "space_group": "C2/m", "property": "phonon-limited electrical resistivity", "method": {"name": "Harmonic phonons and their coupling to the electrons by linear response in r²SCAN, without spin–orbit coupling, and then the Boltzmann equation, whose result our own script scales to the converged plasma energy", "program": "dft", "known_error": "In our tests it gave 0.35 to 1.6 times the measured resistivities of 37 compounds, and typically 0.85 times."}, "notes": ["The mesh of phonons stands for a supercell 13 Å wide. The electrons' smearing of 0.4 eV, with which the phonons were calculated, can hide a weak charge-density wave. For the sums over the Fermi surface, the phonons and their coupling were interpolated onto a much denser mesh.", "The resistivity that is given without an axis is the inverse of the conductivity's mean over directions, the mean free path is a mean too, and the plasma energy a root mean square.", "In our tests on 20 superconductors, λ in r²SCAN was typically 1.5 times the value inferred from experiment."], "caution": "Some of these results are doubtful; see the notes after them.", "structure": {"cell": {"a": 10.638, "b": 10.65, "c": 7.512, "beta": 134.74}, "sites": [["Sc", "4g", 0, 0.2493, 0], ["Sc", "4h", 0, 0.25, 0.5], ["Sc", "4i", 0.2456, 0, 0.4945], ["Sc", "4i", 0.2488, 0, 0.9966], ["As", "2a", 0, 0, 0], ["As", "2d", 0, 0.5, 0.5], ["As", "4e", 0.25, 0.25, 0], ["S", "2c", 0, 0, 0.5], ["S", "4f", 0.25, 0.25, 0.5]], "relaxed_in": "r²SCAN", "starting_structure": "a calculated one from the Alexandria database"}, "values": {"resistivity_300K_microohm_cm": 45, "principal_resistivity_300K_microohm_cm": [42, 46, 47], "directions_of_principal_resistivity": ["at 19° to a", "along b", "at 64° to c"], "resistivity_rise_300K_percent_per_K": 0.38, "resistivity_77K_microohm_cm": 5.0, "resistivity_of_8nm_wire_along_best_of_three_axes_300K_microohm_cm": 67, "current_weighted_mean_free_path_300K_nm": 5.9, "drude_lifetime_300K_fs": 13, "electronic_thermal_conductivity_by_wiedemann_franz_300K_W_per_m_K": 16, "plasma_energy_eV": 2.9, "principal_plasma_energy_eV": [2.8, 2.9, 3.1], "directions_of_principal_plasma_energy": ["at 54° to c", "along b", "at 9° to a"], "root_mean_square_fermi_speed_1e6_m_per_s": 0.37, "states_of_both_spins_at_fermi_level_per_eV_per_atom": 0.49, "electron_phonon_coupling_lambda": 0.31, "transport_electron_phonon_coupling": 0.36, "phonon_energy_below_which_half_of_the_transport_coupling_lies_meV": 23, "phonon_energy_below_which_half_of_the_resistivity_at_77K_lies_meV": 20}, "ground_state": {"method": "r²SCAN", "program": "dft", "energy_above_hull_meV_per_atom": 39, "magnetic_order": "none"}, "notes_on_the_results": {"notes": ["In μΩ cm, the resistivity is 1207 times the transport coupling, λ_tr, over the square of the plasma energy in eV, times 0.93 for how fully 300 K excites the phonons, and times 0.98 for the rest: the current favours the states that scatter least, and the bands change within kT of the Fermi level. The rise with temperature and the value at 77 K are by Ziman's formula, which at 77 K lay 10 to 80% above the full Boltzmann equation in our tests.", "The wire is a square one along a, the best of three directions at right angles, whose walls scatter every electron diffusely. Wires in other directions may differ: in our two tests on cubic metals, they gave up to 7% more in NiAl, and about twice as much in ReO₃.", "The mean free path isn't scaled to the converged plasma energy, and its convergence with the mesh for the Fermi surface wasn't checked. With an eighth of the points on the mesh for the Fermi surface, the resistivity comes out 2% lower, and changes by up to 2% along single directions, and the wire's differs by 1%. The full mesh's density of states is within 3% of the converged one. The phonons' own mesh wasn't refined. At q = (0, 0, 0.5), q = (0.5, 0.5, 0) and q = (1, 0, −0.5) in the reciprocal axes of the cell that is given, where a distortion would double the primitive cell, the phonons are merely interpolated, so an instability there could be missed."]}, "run_times": {"this_property": ["r²SCAN single point, 2 runs (15 atoms): 7 s (3×3×3 k-mesh) and 37 s (300 k-points) on 4 vCPUs (Intel Xeon).", "r²SCAN relaxation (15 atoms, 5×5×5 k-mesh, 2 steps): 29 s on 4 vCPUs (AMD EPYC).", "r²SCAN DFPT electron–phonon coupling with its ground state, Boltzmann resistivity and Eliashberg equations (15 atoms, 216 k-points, 8-point q-mesh, 4,096-point fine k- and q-mesh): 30 min on 60 vCPUs (AMD EPYC).", "Together these used 30 vCPU-hours."]}}